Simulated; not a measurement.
{"formula": "MgInVO4", "space_group": "P4_122", "property": "magnetic ordering temperature, exchange couplings and magnons", "method": {"name": "r²SCAN+U (U = 1 eV on V) fit to collinear orders' energies, with a classical Monte Carlo", "program": "The DFT code and UppASD 6.0.2", "known_error": "On oxides and fluorides with a U it was mostly too low, and came within a quarter of the measured ordering temperature for 7 of 9 in our first test but only 1 of 11 in a second, where it gave 0.1 to 2 times the measured one, and it was far too high for a ferromagnetic iodide."}, "notes": ["These values belong to the calculated collinear order, which may well not be the real one, and another order would have others.", "The couplings are from the energies of collinear orders, with the relaxed crystal held. 13 runs were made, in cells of up to 56 atoms. The k-meshes have 16 to 36 points.", "The magnons are from linear spin-wave theory without anisotropy.", "The Curie–Weiss temperature is much rougher than an ordering temperature, and can have the wrong sign where couplings compete.", "A coupling's neighbours are the number of such pairs that an atom of its first site has, on average.", "With the same couplings, quantum spins S would have mean-field and Curie–Weiss temperatures (S + 1)/S times as large as these classical ones.", "With a U the couplings and magnons may still be too strong. Classical spins order too low, which can hide that in the temperature.", "The remaining notes are on the crystal's structure and ground state.", "In our tests on oxides, the gap in r²SCAN with a U missed measured ones by 0.5 eV on average, and was about as often too wide as too narrow.", "r²SCAN+U can choose the wrong magnetic order, or give one to a crystal that really has none."], "values": {"neel_temperature_K": 15, "mean_field_temperature_K": 81, "curie_weiss_temperature_K": -92, "model_keeps_the_order": true, "magnon_bandwidth_meV": 21, "fastest_magnon_speed_km_per_s": 6.6, "slowest_magnon_speed_km_per_s": 2.3, "mean_spins_with_what_they_induce_μB": {"V": 2.0}, "chief_couplings": [{"pair": "V–V", "distance_Å": 3.06, "neighbours": 2, "spins": "opposed", "J_meV": -10.6}, {"pair": "V–V", "distance_Å": 5.28, "neighbours": 4, "spins": "opposed", "J_meV": -0.23}, {"pair": "V–V", "distance_Å": 5.32, "neighbours": 2, "spins": "parallel", "J_meV": -0.31}, {"pair": "V–V", "distance_Å": 5.32, "neighbours": 2, "spins": "parallel", "J_meV": -0.28}, {"pair": "V–V", "distance_Å": 6.08, "neighbours": 2, "spins": "parallel", "J_meV": -0.09}, {"pair": "V–V", "distance_Å": 6.81, "neighbours": 2, "spins": "opposed", "J_meV": -0.09}]}, "structure": {"cell": {"a": 6.079, "c": 8.731}, "sites": [["Mg", "4a", 0, 0.2499, 0], ["In", "4c", 0.2484, 0.2484, 0.375], ["V", "4b", 0.5, 0.2506, 0], ["O", "8d", 0.0281, 0.2583, 0.7604], ["O", "8d", 0.2572, 0.4765, 0.987]], "relaxed_in": "r²SCAN+U (U = 1 eV on V)", "starting_structure": "a calculated one from the Open Quantum Materials Database"}, "ground_state": {"method": "r²SCAN+U", "program": "dft", "energy_above_hull_meV_per_atom": 21, "magnetic_order": "antiferromagnetic"}, "notes_on_the_results": {"notes": ["They are fitted to E = −Σ J e·e over pairs of unit vectors, so a positive J favours parallel spins. There are 7 couplings, out to 6.8 Å, which take in those of longer bonds. Of the couplings, 1 is too small to tell from none, and taken as none. The fit misses the energies by 0.02 meV per spin, where those energies span 22 meV per spin.", "All of one atom's couplings add up to: V +21.0 meV. In such a sum each counts as positive where it favours this order. In the model, parallel spins lie 22 meV per spin above this order, with the structure held.", "In the model this order is stable against every small turn, so no spiral, canting or other order lies lower."]}, "run_times": {"this_property": ["r²SCAN+U single point, 2 runs (28 atoms, 36 k-points, spin-polarised): 33 to 36 s each on 4 vCPUs (AMD EPYC).", "r²SCAN+U single point, 11 runs (spin-polarised): from 17 s (28 atoms, 36 k-points) to 76 s (56 atoms, 16 k-points) on 16 vCPUs (AMD EPYC), summing to 6.4 min.", "UppASD, classical Heisenberg Monte Carlo temperature scan with the model's ground state and spin waves (4 spins and 28 couplings per cell, supercells of some thousands of spins): 25 s on 16 vCPUs (AMD EPYC).", "Together these used 1.9 vCPU-hours."]}}